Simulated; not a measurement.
{"formula": "CuGaAlO4", "space_group": "P4_122", "property": "dielectric response", "method": {"name": "r²SCAN finite displacements for the vibrations and the Born charges, by forces and Berry phases, and HSE06 perturbation theory for the electronic permittivity, at 0 K, in its magnetic order", "program": "dft", "known_error": "In our tests of this method on magnetic insulators in which HSE06 gave a value, most of them with a U, the electronic permittivity was typically 5% from the measured one (12 crystals, whose mean errors reached 10%), and the static one typically 7% (15, many measured at room temperature, whose mean errors reached 21%)."}, "notes": ["Perturbation theory here doesn't take r²SCAN with spin, so the electronic permittivity is HSE06's, on the same structure.", "The indices and the reflectance, at normal incidence, hold well below the gap and above the vibrations, and the polarisability is by Clausius and Mossotti's relation. A single permittivity is a mean over directions, and the single index and the reflectance follow from the mean electronic permittivity. The principal indices are listed lowest first, and the birefringence is their spread.", "Tensors have x along a and y in the plane of a and b, and a Born tensor is that of the atom at its site's listed position, with a row for each direction of the field. An element's sites are numbered in the structure's order.", "The listed frequencies are harmonic, at Γ and transverse, with each degenerate set given once. Stability away from Γ wasn't calculated.", "The static permittivity is for a cell that keeps its shape, so it leaves out any part from a piezoelectric strain.", "The remaining notes are on the crystal's structure and ground state.", "r²SCAN can choose the wrong magnetic order, or give one to a crystal that really has none."], "caution": "Some of these results are doubtful; see the notes after them.", "values": {"static_permittivity": 10.4, "electronic_permittivity": 3.74, "ionic_permittivity": 6.7, "refractive_index": 1.93, "principal_refractive_indices": [1.874, 1.963, 1.963], "birefringence": 0.09, "reflectance_below_the_gap": 0.101, "electronic_polarisability_Å3_per_formula_unit": 7.78, "static_permittivity_tensor": [[8.79, 0, 0], [0, 8.79, 0], [0, 0, 13.7]], "electronic_permittivity_tensor": [[3.85, 0, 0], [0, 3.85, 0], [0, 0, 3.51]], "born_charges_e": [{"site": "Cu", "mean": 1.95, "tensor": [[2.14, 0, -0.03], [0, 1.87, 0], [0.07, 0, 1.84]]}, {"site": "Ga", "mean": 3.07, "tensor": [[3.15, 0.06, -0.25], [0.06, 3.15, 0.25], [0.09, -0.09, 2.9]]}, {"site": "Al", "mean": 3.04, "tensor": [[3.36, 0, 0.2], [0, 2.6, 0], [-0.03, 0, 3.15]]}, {"site": "O1", "mean": -1.95, "tensor": [[-2.08, 0, -0.31], [0.18, -1.91, 0.07], [-0.44, 0.06, -1.86]]}, {"site": "O2", "mean": -2.08, "tensor": [[-1.83, -0.08, -0.04], [-0.01, -2.32, -0.34], [0.1, -0.25, -2.09]]}], "infrared_active_frequencies_cm-1": [141, 145, 155, 162, 183, 197, 206, 230, 243, 249, 260, 283, 326, 331, 362, 391, 413, 436, 441, 465, 489, 499, 536, 542, 560, 566, 610, 643, 685, 745, 756], "permittivity_that_each_adds": [0.08, 0.01, 0.13, 0.32, 0.11, 0.07, 0.11, 0.08, 0.25, 0.05, 0.32, 0.02, 0.31, 1.92, 0.08, 0.43, 0.03, 0.01, 0.15, 0.0, 0.54, 0.15, 0.12, 0.31, 0.0, 0.4, 0.04, 0.53, 0.08, 0.02, 0.01], "other_optical_frequencies_cm-1": [129, 130, 138, 148, 193, 200, 215, 257, 290, 298, 318, 331, 345, 375, 407, 442, 451, 460, 508, 513, 551, 559, 564, 591, 614, 619, 659, 706, 763, 770], "highest_polar_longitudinal_frequency_cm-1": 802}, "structure": {"cell": {"a": 5.679, "c": 8.469}, "sites": [["Cu", "4a", 0, 0.2426, 0], ["Ga", "4c", 0.256, 0.256, 0.375], ["Al", "4b", 0.5, 0.2455, 0], ["O", "8d", 0.0217, 0.2653, 0.7357], ["O", "8d", 0.2646, 0.4823, 0.985]], "relaxed_in": "r²SCAN", "starting_structure": "a calculated one from the Open Quantum Materials Database"}, "ground_state": {"method": "r²SCAN", "program": "dft", "energy_above_hull_meV_per_atom": 30, "magnetic_order": "antiferromagnetic"}, "notes_on_the_results": {"notes": ["Of the 6.70 that the ions add to the mean permittivity, 1.92 comes from the vibration at 331 cm⁻¹ (kinetic energy 53% Al and 43% O) and 0.54 from that at 489 cm⁻¹ (68% O and 28% Al). The lowest vibration that adds 0.1 or more is at 155 cm⁻¹ (54% Cu, 25% O and 15% Ga), and adds 0.13. The polar vibrations' mean frequency, weighted by what each adds and taken over inverse squares, is 310 cm⁻¹. That leaves out those under 155 cm⁻¹, which together add only 0.08.", "The lowest optical vibration's kinetic energy is 43% Cu, 39% Ga and 14% O, and the highest one's 97% O.", "Where the gap without exact exchange is narrow or closed, as it is here, HSE06's electronic permittivity can be far off.", "For comparison, the crystal was relaxed again and calculated wholly in PBEsol, with a U of 7 eV on Cu. Its volume there is 0.3% larger. Its gap on the k-mesh is then 2.00 eV. That gives a mean electronic permittivity of 4.58 and a static one of 11.2, with the lowest vibration at 126 cm⁻¹. That relaxation, and any run in PBEsol with phonons or Berry phases, count in this record's times, but not in its values.", "The remaining notes are on the crystal's structure and ground state.", "Without a U, the gap in r²SCAN of a compound with moments on an open d shell can be several times too narrow."]}, "run_times": {"this_property": ["r²SCAN finite-difference Γ-point phonons with their ground state (56 atoms, 54 k-points, spin-polarised): 35 min on 16 vCPUs (Intel Xeon).", "r²SCAN single point with Berry-phase polarisation, 24 runs (56 atoms, 5×5×5 k-mesh, spin-polarised): 54 s to 8.2 min each on 16 vCPUs (Intel Xeon), summing to 2.0 h.", "HSE06 single point (56 atoms, 3×3×3 k-mesh, spin-polarised): 5.5 min on 16 vCPUs (Intel Xeon).", "HSE06 DFPT permittivity and Born charges with their ground state (56 atoms, 3×3×3 k-mesh, further k-points of its own for the field's response, spin-polarised): 26 min on 32 vCPUs (Intel Xeon).", "PBEsol+U single point, 2 runs (56 atoms, 3×3×3 k-mesh, spin-polarised): 27 to 39 s each on 4 vCPUs (AMD EPYC).", "PBEsol+U single point (56 atoms, 5×5×5 k-mesh, spin-polarised): 33 s on 16 vCPUs (AMD EPYC).", "PBEsol+U search for the lowest filling of the orbitals (56 atoms, 4 k-points, spin-polarised, light settings): 2.5 min on 4 vCPUs (AMD EPYC).", "PBEsol+U relaxation (56 atoms, 3×3×3 k-mesh, spin-polarised, 6 steps): 26 s on 16 vCPUs (AMD EPYC).", "PBEsol+U single point with band energies, 2 runs (56 atoms, 5×5×5 k-mesh, spin-polarised): 87 s (bands at 43 k-points) and 94 s (bands at 52 k-points) on 16 vCPUs (AMD EPYC).", "PBEsol+U DFPT Γ-point phonons, permittivity and Born charges with their ground state (56 atoms, 36 k-points, further k-points of its own for the field's response, spin-polarised): 13 min on 16 vCPUs (Intel Xeon).", "Together these used 61 vCPU-hours."]}}